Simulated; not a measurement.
{"formula": "Sc5In4", "space_group": "P6_3/mcm", "property": "plasma frequency and Fermi velocity", "method": {"name": "r²SCAN", "program": "The DFT code and BoltzTraP2 26.3.1", "known_error": "In our tests on 28 metals, its plasma frequencies missed the measured ones by 13% in the median and were mostly too high, most of all in the magnets Fe and FeSn, at 1.7 and 2.6 times the measured."}, "notes": ["BoltzTraP2 interpolated the bands from 297 irreducible k-points. The sums over the Fermi surface are at 300 K, without spin–orbit coupling. The plasma frequency is Drude's, unscreened. All electrons are taken to have one mean free path λ, which isn't calculated. Correlations that make electrons heavier are left out.", "These are the figures of the magnetic order that is given, and can change much with that order."], "caution": "The crystal's structure or ground state is in some doubt; see the notes after the results.", "values": {"plasma_frequency_eV": 1.89, "rms_fermi_velocity_1e5_m_per_s": 2.2, "resistivity_times_mean_free_path_1e-16_ohm_m2": 33.6, "lowest_plasma_frequency_eV": 1.67, "highest_plasma_frequency_eV": 2.25, "resistivity_times_mean_free_path_along_best_axis_1e-16_ohm_m2": 23.8, "resistivity_times_mean_free_path_along_worst_axis_1e-16_ohm_m2": 42.2, "spin_polarisation_of_current_percent": 0}, "structure": {"cell": {"a": 8.749, "c": 6.251}, "sites": [["Sc", "4d", "1/3", "2/3", 0], ["Sc", "6g", 0.2919, 0, 0.25], ["In", "2b", 0, 0, 0], ["In", "6g", 0.6274, 0, 0.25]], "relaxed_in": "r²SCAN", "starting_structure": "a calculated one from the Alexandria database"}, "ground_state": {"method": "r²SCAN", "program": "dft", "energy_above_hull_meV_per_atom": 31, "magnetic_order": "ferromagnetic", "kind_of_order_is_decided_in_this_method": false}, "notes_on_the_results": {"notes": ["The plasma frequency is 1.67 eV in the ab plane and 2.25 along c, with a root mean square of 1.89.", "The resistivity times λ is 42.2 × 10⁻¹⁶ Ω m² in the ab plane and 23.8 along c, with a harmonic mean of 33.6.", "The mean plasma frequency is 1.33 eV for the majority spin and 1.33 eV for the minority spin, which add in squares. In these sums the two spins have 0.38 and 0.27 states per eV and atom, with root-mean-square velocities of 2.04 and 2.41 × 10⁵ m/s. With one relaxation time, the current's spin polarisation is 0%.", "The remaining notes are on the crystal's structure and ground state.", "The magnetic order is undecided, since the lowest states are too close to rank with confidence. DFT often gives a metal weak moments that the real one lacks, so this one's may not be real."]}, "run_times": {"this_property": ["r²SCAN single point with band energies, 7 runs (18 atoms, 288 k-points, spin-polarised): from 45 s (bands at 30 k-points) to 2.0 min (bands at 320 k-points) on 16 vCPUs, summing to 9.8 min.", "BoltzTraP2, band interpolation and Boltzmann transport, 4 runs (18 atoms): from 4 s (27 bands, 30 irreducible k-points) to 6 s (28 bands, 297 irreducible k-points) on 4 vCPUs (Intel Xeon), summing to 19 s.", "Together these used 2.6 vCPU-hours."]}}